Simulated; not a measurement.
{"material": "amorphous Er₀.₆La₀.₄O₁.₅ on 4H-SiC", "family": "amorphous insulators on GaN and silicon carbide", "design": {"channel": "4H-SiC", "host": "Er", "guest": "La", "share": 0.4, "nitrogen": 0}, "what": "one cell of amorphous Er₀.₆La₀.₄O₁.₅", "formula": "Er23La15O57", "method": "Quenched from the melt with the learned potential PET-MAD, which also gave the vibrations, and relaxed with its cell in r²SCAN (our DFT code). The gap with vibrations is from one snapshot, so its difference from the gap at rest is noisy. A gap is at Γ. It passes over one filled level for every 20 anions, and up to as many empty ones that are spread over fewer than ten atoms. The optical permittivity is from r²SCAN in VASP.", "check_against_measurements": {"summary": "Barriers for holes were compared with 18 photoemission values from three groups, mostly of simple oxides on GaN. A change of insulator within one group's values was 0.63 eV off, against 1.03 eV for predicting no change, but among the metal oxides alone it was hardly better than predicting no change. Barriers for electrons failed the same check (1.6 eV off, no better than no change), and oxynitrides, the interface's own dipole and the other properties are unchecked.", "properties": {"barrier for holes": {"bar": "missed, with an error in a change of 0.63 eV, where 0.5 was allowed and predicting no change gives 1.03", "least_change_taken_as_resolved": "0.65 eV"}}, "failed": {"barrier for electrons": "an error in a change of 1.63 eV, against a bar of 0.50 and 1.60 for predicting no change"}}, "known_limit": "Against 12 measured cases on GaN and SiC, ten of this method's conduction edges were within about 0.8 eV, as often high as low. MgO's was about 3 eV too low, and that of an oxide of Al and Ti 1.5 eV too high. So a change in the barrier for electrons between insulators was no better than predicting none. Where our DFT code holds a lanthanide's 4f shell in the core, it uses pslibrary's PAW files with an added f projector. That projector was set by agreement with VASP, so a repeat in VASP isn't wholly independent.", "caveats": ["The learned potential treated Er as Y. DFT has Er with its 4f shell in the core, so the edges leave out any 4f levels.", "By our own rule, a cell is partly crystallised if its cations' strongest Bragg peak is over half a perfect crystal's. Glassy ones have 0.15 to 0.4 of it, and some lie between.", "The hybrid's gaps of these glasses can miss those of real films by about 2 eV either way. Silica's is 9.9 eV against a measured 8.9 (Afanas'ev and Stesmans, 2000), and MgO's barriers on GaN are 2.3 eV for holes and 0.1 for electrons, against a measured 1.2 and 2.8 (Supardan and colleagues, 2019)."], "quench_ps": 13.8, "partly_crystallised": false, "density_g_cm3": 7.423, "optical_permittivity_zz": 3.918, "gap_ev": {"r2scan": 3.86, "hse06": 4.837, "dielectric_dependent_pbe0": 5.618, "dielectric_dependent_pbe0_with_vibrations": 5.572}, "cations": {"Er": {"anions_around": 6.0, "median_bond_angstrom": 2.246}, "La": {"anions_around": 6.4, "median_bond_angstrom": 2.478}}, "largest_force_left_ev_angstrom": 0.036, "structure_from_learned_potential": {"lattice_angstrom": [[11.663, 0.0, 0.0], [0.0, 11.663, 0.0], [0.0, 0.0, 11.663]], "sites_fractional": [["O", 0.589, 0.4211, 0.4848], ["Er", 0.9181, 0.1651, 0.5364], ["La", 0.737, 0.0158, 0.6919], ["O", 0.6211, 0.6647, 0.0006], ["Er", 0.4847, 0.7502, 0.8954], ["Er", 0.919, 0.6623, 0.2955], ["O", 0.2726, 0.1265, 0.5521], ["O", 0.7837, 0.4961, 0.8839], ["O", 0.6894, 0.85, 0.5649], ["O", 0.4157, 0.1244, 0.0067], ["Er", 0.6302, 0.8061, 0.1472], ["O", 0.1942, 0.4084, 0.1754], ["La", 0.8725, 0.4773, 0.5495], ["O", 0.2324, 0.6272, 0.3534], ["La", 0.4997, 0.4931, 0.0811], ["Er", 0.3048, 0.4513, 0.318], ["Er", 0.6603, 0.2415, 0.4697], ["O", 0.9212, 0.8314, 0.3749], ["Er", 0.8086, 0.3888, 0.2645], ["O", 0.152, 0.6243, 0.7679], ["La", 0.3683, 0.0437, 0.7095], ["Er", 0.3716, 0.7541, 0.3612], ["O", 0.1335, 0.208, 0.011], ["O", 0.4294, 0.3373, 0.2118], ["O", 0.9606, 0.3329, 0.8856], ["O", 0.8073, 0.7461, 0.1476], ["O", 0.9238, 0.508, 0.1659], ["O", 0.8145, 0.0831, 0.8726], ["La", 0.7546, 0.3005, 0.8431], ["O", 0.6513, 0.8547, 0.8219], ["Er", 0.2097, 0.3004, 0.6283], ["O", 0.1794, 0.9953, 0.7654], ["O", 0.3604, 0.6288, 0.971], ["O", 0.3676, 0.3793, 0.9728], ["O", 0.8943, 0.6895, 0.9171], ["O", 0.2925, 0.8228, 0.2029], ["O", 0.8533, 0.3116, 0.435], ["O", 0.6689, 0.988, 0.1986], ["La", 0.3057, 0.9611, 0.0645], ["Er", 0.2884, 0.2554, 0.0991], ["Er", 0.7316, 0.672, 0.8115], ["Er", 0.9844, 0.5304, 0.8238], ["O", 0.9876, 0.9906, 0.1477], ["O", 0.5285, 0.1166, 0.3978], ["O", 0.0219, 0.0665, 0.412], ["La", 0.9062, 0.7923, 0.5643], ["O", 0.4587, 0.9067, 0.4845], ["Er", 0.5205, 0.7833, 0.6166], ["La", 0.2056, 0.648, 0.1225], ["O", 0.3228, 0.458, 0.6938], ["O", 0.5763, 0.7705, 0.3172], ["O", 0.7642, 0.221, 0.6459], ["O", 0.0457, 0.4457, 0.652], ["O", 0.91, 0.2626, 0.1703], ["O", 0.1612, 0.8285, 0.975], ["La", 0.5403, 0.1739, 0.193], ["Er", 0.0325, 0.3651, 0.07], ["O", 0.4673, 0.6426, 0.5048], ["O", 0.6692, 0.4971, 0.1832], ["O", 0.1001, 0.809, 0.619], ["Er", 0.7919, 0.5812, 0.0534], ["O", 0.5509, 0.0952, 0.7811], ["O", 0.3163, 0.0943, 0.2213], ["O", 0.76, 0.0719, 0.4581], ["La", 0.0928, 0.9059, 0.2995], ["Er", 0.4652, 0.2598, 0.8666], ["La", 0.1678, 0.5869, 0.5584], ["O", 0.6922, 0.2442, 0.282], ["La", 0.8626, 0.0972, 0.2562], ["O", 0.8528, 0.628, 0.6811], ["O", 0.0603, 0.1865, 0.6573], ["O", 0.7828, 0.5565, 0.3827], ["La", 0.6258, 0.0321, 0.9542], ["O", 0.4928, 0.8835, 0.0284], ["Er", 0.3496, 0.053, 0.4034], ["O", 0.0487, 0.7415, 0.178], ["La", 0.0343, 0.1448, 0.8511], ["O", 0.3798, 0.8312, 0.7531], ["O", 0.1084, 0.5158, 0.9704], ["O", 0.9915, 0.6141, 0.4706], ["O", 0.555, 0.6404, 0.7419], ["Er", 0.1901, 0.805, 0.7876], ["Er", 0.5959, 0.5735, 0.3627], ["La", 0.961, 0.8394, 0.0283], ["Er", 0.6313, 0.9452, 0.4031], ["O", 0.9255, 0.989, 0.6382], ["Er", 0.1175, 0.9973, 0.5796], ["O", 0.436, 0.5833, 0.2474], ["O", 0.6246, 0.2333, 0.99], ["O", 0.5758, 0.3723, 0.7674], ["O", 0.2341, 0.4041, 0.4772], ["Er", 0.4993, 0.4863, 0.6422], ["O", 0.233, 0.9088, 0.4365], ["Er", 0.2664, 0.5046, 0.8661], ["O", 0.3109, 0.2176, 0.7694]]}, "structure_after_r2scan": {"lattice_angstrom": [[11.742, 0.391, -0.086], [0.391, 11.273, -0.015], [-0.086, -0.015, 11.577]], "sites_fractional": [["O", 0.5991, 0.423, 0.4891], ["Er", 0.9181, 0.1498, 0.5556], ["La", 0.7286, 0.0187, 0.7062], ["O", 0.6076, 0.6545, 0.0015], ["Er", 0.484, 0.7499, 0.8861], ["Er", 0.8912, 0.6661, 0.2848], ["O", 0.2914, 0.1167, 0.5746], ["O", 0.782, 0.5053, 0.8603], ["O", 0.6873, 0.8474, 0.5826], ["O", 0.3998, 0.1263, 0.9778], ["Er", 0.6181, 0.8017, 0.1384], ["O", 0.1884, 0.4108, 0.1742], ["La", 0.8854, 0.4826, 0.5415], ["O", 0.2379, 0.6448, 0.366], ["La", 0.5066, 0.4857, 0.0814], ["Er", 0.2993, 0.4596, 0.3129], ["Er", 0.6707, 0.2393, 0.4744], ["O", 0.8408, 0.8378, 0.3655], ["Er", 0.8168, 0.3772, 0.2637], ["O", 0.1332, 0.6249, 0.7683], ["La", 0.3544, 0.0643, 0.7673], ["Er", 0.3847, 0.7559, 0.3487], ["O", 0.1434, 0.1858, 0.019], ["O", 0.4239, 0.3421, 0.2129], ["O", 0.9544, 0.326, 0.8935], ["O", 0.7948, 0.7426, 0.1306], ["O", 0.9126, 0.4954, 0.1535], ["O", 0.8039, 0.0838, 0.8939], ["La", 0.7467, 0.3052, 0.8487], ["O", 0.6549, 0.8638, 0.8469], ["Er", 0.2018, 0.3002, 0.6165], ["O", 0.179, 0.9898, 0.7874], ["O", 0.3316, 0.6535, 0.916], ["O", 0.3619, 0.3964, 0.9788], ["O", 0.8909, 0.6862, 0.9164], ["O", 0.2765, 0.8176, 0.1966], ["O", 0.866, 0.2983, 0.4401], ["O", 0.6642, 0.9822, 0.1892], ["La", 0.2782, 0.9723, 0.0732], ["Er", 0.2943, 0.2623, 0.0941], ["Er", 0.7395, 0.6869, 0.7926], ["Er", 0.9837, 0.5287, 0.8216], ["O", 0.0143, 0.9658, 0.1772], ["O", 0.5393, 0.1259, 0.4078], ["O", 0.0154, 0.0168, 0.4444], ["La", 0.9117, 0.8157, 0.5561], ["O", 0.4779, 0.9031, 0.4518], ["Er", 0.5131, 0.7973, 0.6057], ["La", 0.1969, 0.6403, 0.0894], ["O", 0.3271, 0.4999, 0.6673], ["O", 0.5883, 0.7561, 0.3076], ["O", 0.7694, 0.227, 0.6561], ["O", 0.0548, 0.4393, 0.6502], ["O", 0.9266, 0.2446, 0.1797], ["O", 0.1396, 0.821, 0.9736], ["La", 0.5461, 0.1742, 0.2082], ["Er", 0.0331, 0.3534, 0.0719], ["O", 0.4767, 0.6508, 0.4967], ["O", 0.6737, 0.4877, 0.1817], ["O", 0.1214, 0.8079, 0.6121], ["Er", 0.7856, 0.5765, 0.0387], ["O", 0.5526, 0.113, 0.7849], ["O", 0.3407, 0.1009, 0.2233], ["O", 0.7674, 0.0597, 0.4782], ["La", 0.107, 0.8467, 0.3224], ["Er", 0.4671, 0.2792, 0.8678], ["La", 0.171, 0.5973, 0.5568], ["O", 0.7048, 0.2364, 0.2904], ["La", 0.8792, 0.0787, 0.2742], ["O", 0.8666, 0.6438, 0.6698], ["O", 0.0711, 0.176, 0.652], ["O", 0.7864, 0.5451, 0.376], ["La", 0.6154, 0.0335, 0.967], ["O", 0.4745, 0.8824, 0.0248], ["Er", 0.3676, 0.0594, 0.4122], ["O", 0.0358, 0.7153, 0.1764], ["La", 0.023, 0.131, 0.8503], ["O", 0.3848, 0.8479, 0.7435], ["O", 0.1108, 0.497, 0.9591], ["O", 0.9899, 0.6406, 0.4504], ["O", 0.5662, 0.6556, 0.7305], ["Er", 0.203, 0.7911, 0.7987], ["Er", 0.5995, 0.5647, 0.3572], ["La", 0.947, 0.8416, 0.0318], ["Er", 0.6598, 0.9249, 0.4005], ["O", 0.9257, 0.9924, 0.6793], ["Er", 0.1467, 0.9922, 0.5822], ["O", 0.4358, 0.5845, 0.2471], ["O", 0.6035, 0.2626, 0.0027], ["O", 0.5666, 0.3916, 0.775], ["O", 0.2352, 0.3938, 0.4637], ["Er", 0.5041, 0.5026, 0.6354], ["O", 0.2535, 0.9155, 0.43], ["Er", 0.2607, 0.4889, 0.8395], ["O", 0.2971, 0.2797, 0.7762]]}, "run_times": ["r²SCAN and HSE06 on the channel's crystal in our DFT code (8 atoms): 8 s on 16 vCPUs (Intel Xeon).", "melt, quench and vibrations of the glass with PET-MAD, 6 runs (95 atoms): 1,516 to 1,742 s each on 4 vCPUs (AMD EPYC).", "r²SCAN relaxation of the glass in our DFT code, 6 runs (95 atoms): 236 to 958 s each on 16 vCPUs (Intel Xeon).", "levels of the glass in our DFT code, once with HSE06 and twice with dielectric-dependent PBE0, 6 runs (95 atoms): 348 to 632 s each on 16 vCPUs (Intel Xeon).", "melt and quench of the insulator on the channel with PET-MAD, 10 runs (270 atoms): 1,039 to 1,604 s each on 16 vCPUs (AMD EPYC).", "r²SCAN relaxation of the stack in our DFT code, 10 runs (366 atoms): 341 to 584 s each on 16 vCPUs (Intel Xeon)."]}